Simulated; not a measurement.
{"formula": "FeAsP", "space_group": "Pmn2_1", "property": "Mössbauer parameters", "of": {"nucleus": "57Fe"}, "method": {"name": "r²SCAN", "program": "dft", "known_error": "In our tests its isomer shifts missed 37 measured ones by 0.07 mm/s on average, and its splittings were typically a quarter off, but far more in FeSi, FeP and FeSe and where d orbitals are nearly degenerate."}, "notes": ["The parameters are for atoms at rest. Velocities are for the γ ray of 14.41 keV. The splitting has the sign of eQVzz, for the excited level's tabulated quadrupole moment Q of +160 mb (Stone, IAEA, INDC(NDS)-0833, 2021).", "The isomer shift is against α-iron, at room temperature, from the density at the nucleus by a straight line that is fitted to the measured shifts of 37 sites.", "Where the asymmetry is near 1, the signs and Vzz's axis say little.", "The remaining notes are on the crystal's structure and ground state.", "r²SCAN puts the magnetic metals Cr, Fe and Co too low in energy beside many of their compounds, so one that has been made can seem unstable, most of all where that element is among its competing phases."], "caution": "The crystal's structure or ground state is in some doubt; see the notes after the results.", "structure": {"cell": {"a": 2.796, "b": 5.808, "c": 5.088}, "sites": [["Fe", "2a", 0, 0.2355, 0], ["As", "2a", 0, 0.6192, 0.1627], ["P", "2a", 0, 0.8879, 0.8124]], "relaxed_in": "r²SCAN", "starting_structure": "a calculated one from the Open Quantum Materials Database"}, "values": {"sites": {"Fe": {"isomer_shift_mm_per_s": 0.14, "quadrupole_splitting_mm_per_s": 1.94, "Vzz_1e21_V_per_m2": 10.2, "asymmetry": 0.96, "Vzz_axis": "along a"}}}, "ground_state": {"method": "r²SCAN", "program": "dft", "energy_above_hull_meV_per_atom": 31, "magnetic_order": "none"}, "notes_on_the_results": {"notes": ["By Löwdin's projections, Fe's d orbitals hold 7.06 electrons, and dxy + dx²−y² − (dxz + dyz)/2 − dz² is +0.26, with z along the axis of Vzz. These counts move charge from anions to cations, so they compare only between sites with like neighbours, and to about 0.03 electron. A positive imbalance makes Vzz more positive, but uneven p orbitals, which aren't counted, often outweigh it.", "The remaining notes are on the crystal's structure and ground state.", "In r²SCAN, a gap as narrow as this crystal's is often half the real one, or less."]}, "run_times": {"this_property": ["r²SCAN single point with electric field gradients (6 atoms, 480 k-points): 20 s on 4 vCPUs (AMD EPYC).", "r²SCAN single point (6 atoms, 480 k-points): 24 s on 4 vCPUs (AMD EPYC).", "Together these used 2.9 vCPU-minutes."]}}